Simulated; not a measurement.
{"formula": "C9H12Cl2NO4P", "space_group": "P-1", "property": "Bader charges", "method": {"name": "r²SCAN+rVV10, with Bader's analysis of the density", "program": "our DFT code", "known_error": "In our tests on over 100 crystals, our DFT code's and VASP's mean charges of an element differed by 0.01 e in the median, and by about 0.3 e at most, in perchlorates, where our DFT code's match a calculation with all the electrons."}, "notes": ["Sites are numbered by element in the order of the structure's list, and are given only where an element's atoms differ by 0.05 e or more.", "A Bader charge is not an oxidation state: in a salt it's usually smaller, and in an alloy it also counts how the atoms share the space.", "Our own script averages the atoms' charges, and gives any maximum of the density on a bond between two like atoms of a non-metal or metalloid to those atoms.", "The remaining notes are on the crystal's structure and ground state.", "In a crystal of molecules, the gap in r²SCAN+rVV10 was typically 35 to 45% narrower than by G₀W₀ in our tests."], "values": {"mean_charges_e": {"C": 0.27, "H": 0.18, "P": 3.44, "O": -1.37, "N": -1.28, "Cl": -0.63}, "charges_of_unlike_sites_e": {"C1": -0.02, "C2": -0.02, "C3": 0.29, "C4": 0.6, "C5": 0.03, "C6": 0.61, "C7": 0.32, "C8": 0.01, "C9": 0.61, "H1": 0.06, "H2": 0.66, "H3": 0.08, "H4": 0.08, "H5": 0.08, "H6": 0.07, "H7": 0.1, "H8": 0.08, "H9": 0.14, "H10": 0.06, "H11": 0.09, "H12": 0.66, "O1": -1.22, "O2": -1.51, "O3": -1.23, "O4": -1.5}, "mean_basin_volumes_Å3": {"C": 9.4, "H": 5.2, "P": 4.4, "O": 17.4, "N": 11.4, "Cl": 31.8}}, "structure": {"cell": {"a": 7.716, "b": 7.825, "c": 11.054, "alpha": 97.23, "beta": 110.54, "gamma": 101.56}, "sites": [["C", "2i", -0.0086, 0.2307, 0.4868], ["C", "2i", 0.0296, 0.7738, 0.3953], ["C", "2i", 0.0691, 0.8685, 0.8079], ["C", "2i", 0.1003, 0.3523, 0.72], ["C", "2i", 0.1403, 0.3594, 0.4765], ["C", "2i", 0.1744, 0.3836, 0.3611], ["C", "2i", 0.1541, 0.3507, 0.1377], ["C", "2i", 0.2483, 0.4814, 0.7139], ["C", "2i", 0.2683, 0.4874, 0.5946], ["H", "2i", 0.0348, 0.9662, 0.7476], ["H", "2i", 0.0254, 0.7383, 0.1679], ["H", "2i", 0.1137, 0.8648, 0.5997], ["H", "2i", 0.0939, 0.9253, 0.9092], ["H", "2i", 0.0336, 0.3777, 0.062], ["H", "2i", 0.1485, 0.8703, 0.3913], ["H", "2i", 0.198, 0.8341, 0.8047], ["H", "2i", 0.1995, 0.2447, 0.0929], ["H", "2i", 0.2901, 0.4986, 0.3759], ["H", "2i", 0.2725, 0.4708, 0.1814], ["H", "2i", 0.347, 0.5776, 0.8029], ["H", "2i", 0.4532, 0.7148, 0.6638], ["P", "2i", 0.4022, 0.9332, 0.1979], ["O", "2i", 0.0864, 0.3557, 0.8368], ["O", "2i", 0.1898, 0.881, 0.1498], ["O", "2i", 0.4079, 0.6121, 0.5869], ["O", "2i", 0.4926, 0.8775, 0.7797], ["N", "2i", 0.0917, 0.2911, 0.2394], ["Cl", "2i", 0.4895, 0.1557, 0.6315], ["Cl", "2i", 0.4852, 0.7838, 0.0743]], "relaxed_in": "r²SCAN+rVV10", "starting_structure": "a measured one from the Crystallography Open Database"}, "ground_state": {"method": "r²SCAN+rVV10", "program": "our DFT code", "energy_above_hull_meV_per_atom": 189, "magnetic_order": "none"}, "notes_on_the_results": {"notes": ["The remaining notes are on the crystal's structure and ground state.", "Its volume ends 7% smaller than in the measured structure from which it began. The calculation leaves out thermal and zero-point expansion."]}, "run_times": {"this_property": ["Our DFT code, r²SCAN+rVV10 single point with Bader charges (58 atoms, 75 k-points): 27 s on 16 vCPUs (AMD EPYC)."]}}